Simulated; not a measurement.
{"formula": "RhPdCuIn", "space_group": "F-43m", "property": "optical response and colour of a metal", "method": {"name": "r²SCAN", "program": "dft", "known_error": "In our tests on 21 metals, its reflectance near 633 nm missed the measured one by 4 percentage points in the median, but by 19 to 28 in copper, TiN and AuAl₂, and in an earlier test by 38 in VN."}, "notes": ["The spectrum is that of independent particles, without local fields or spin–orbit coupling. The free electrons' damping isn't calculated, but taken as 0.1 eV. The transitions between bands are smeared by 0.1 eV, and their lifetimes, which would smooth peaks and dips, are left out.", "A reflectance is a flat surface's at normal incidence, and the colour is that of its mirror reflection in daylight. They and ε are means over polarisations. The film is free-standing and has that mean ε, and the sunlight is AM1.5G. The sphere is far smaller than the wavelength, and a value for a range is a mean over photon energy.", "r²SCAN puts the filled d bands of Cu too high, so any transitions from them begin too low, in a true metal by some tenths of an eV.", "The lowest plasmon is taken as the first energy at which ε₁ rises through zero with an ε₂ under 2, or under 5 if that zero is sharp."], "values": {"unscreened_plasma_energy_of_free_electrons_eV": 5.19, "lowest_plasmon_eV": null, "interband_onset_eV": null, "reflectance_percent": {"450 nm": 51, "550 nm": 55, "633 nm": 57, "650 nm": 57}, "permittivity_at_633_nm": {"ε1": -3.4, "ε2": 19}, "interband_ε2": {"0.5 eV": 14, "0.75 eV": 25, "1 eV": 31, "1.25 eV": 28, "1.5 eV": 22, "2 eV": 18, "3 eV": 10, "5 eV": 6.9}, "plasmonic_quality_−ε1/ε2_at_633_nm": 0.18, "colour_CIELAB": {"L*": 79, "a*": -1, "b*": 4, "C*": 4}, "sunlight_absorbed_by_an_opaque_piece_percent": 41, "daylight_through_a_10_nm_film_percent": 26, "absorption_of_a_small_sphere_in_water_um2_per_um3": {"400 to 700 nm": 19, "700 to 1350 nm": 5.7}, "mean_interband_ε2_from_800_to_2500_nm": 26}, "structure": {"cell": {"a": 6.199}, "sites": [["Rh", "4a", 0, 0, 0], ["Pd", "4b", 0.5, 0.5, 0.5], ["Cu", "4c", 0.25, 0.25, 0.25], ["In", "4d", 0.75, 0.75, 0.75]], "relaxed_in": "r²SCAN", "starting_structure": "a calculated one from the Alexandria database"}, "ground_state": {"method": "r²SCAN", "program": "dft", "energy_above_hull_meV_per_atom": 7, "magnetic_order": "none"}, "notes_on_the_results": {"notes": ["The mean ε₁ first rises through zero at 4.35 eV, but with an ε₂ of 5.6 that is too damped to count as a plasmon. The mean ε has no plasmon up to 24 eV.", "Up to 8 eV, the mean ε₂ of the transitions between bands has local peaks of 32 at 1.0 eV, 7.3 at 4.9 eV and 6.0 at 6.9 eV. It is already over 1 at 0.3 eV, the lowest energy that is looked at, so no onset is given.", "Between 0.5 and 5 eV, a small sphere of it in water absorbs with its most prominent peak at 4.36 eV, where its cross-section for each volume is 59 μm² per μm³ and ε is 0.02 + 5.6i. The sphere's plasmon needs ε₁ near −3.5 and a small ε₂."]}, "run_times": {"this_property": ["r²SCAN single point with independent-particle optics (4 atoms, 1,024 k-points, 64 bands, k·p interpolation between the k-points): 34 s on 4 vCPUs (AMD EPYC)."]}}